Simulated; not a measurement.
{"formula": "CdSe", "space_group": "Pm-3n", "property": "band gap", "method": {"name": "HSE06, without phonons or spin–orbit coupling, but for the values that name the coupling", "program": "dft", "known_error": "In our tests on 150 semiconductors to which it gave 1 to 4 eV, HSE06 missed the measured gap by 0.3 eV on average, and was up to about 1 eV too narrow in ionic ones."}, "notes": ["In our tests on 16 gaps under 4 eV, HSE06 with the coupling was 0.2 eV narrower than measured on average, and it can be 1 eV narrower in an ionic crystal."], "caution": "The crystal's structure or ground state is in some doubt; see the notes after the results.", "structure": {"cell": {"a": 7.514}, "sites": [["Cd", "6c", 0.25, 0, 0.5], ["Se", "6d", 0.25, 0.5, 0]], "relaxed_in": "r²SCAN+rVV10", "starting_structure": "a calculated one from the Alexandria database"}, "values": {"band_gap_eV": 1.66, "gap_type": "direct", "valence_top_at": "Γ", "conduction_bottom_at": "Γ", "least_direct_gap_eV": 1.66, "band_gap_with_spin_orbit_eV": 1.58}, "measured": ["Measured on CdSe (phase not stated): band gap 1.74 eV (direct, approximate).", "Measured on CdSe (hexagonal, P63mc): band gap 1.7 eV.", "Measured on CdSe (phase not stated): band gap 1.82 eV (77 K).", "Measured on CdSe (P63mc): band gap 1.75 eV (n-type).", "Measured on CdSe (P63mc): band gap 1.8 eV (0 K)."], "ground_state": {"method": "r²SCAN+rVV10", "program": "dft", "energy_above_hull_meV_per_atom": 139, "band_gap_eV": 1.17, "magnetic_order": "none"}, "notes_on_the_results": {"notes": ["The gap with spin–orbit coupling is HSE06's, less the 0.08 eV that the coupling takes from the gap in r²SCAN on this structure.", "The remaining notes are on the crystal's structure and ground state.", "The crystal lies 139 meV per atom above another structure of this formula, a measured one (COD 9016056) in space group P6_3mc."]}, "run_times": {"this_property": ["HSE06 single point (12 atoms, 32 k-points): 18 s on 16 vCPUs (AMD EPYC).", "r²SCAN single point, 2 runs (12 atoms): 6 s (3×3×3 k-mesh) and 11 s (5×5×5 k-mesh) on 4 vCPUs (AMD EPYC).", "r²SCAN single point with band energies, 3 runs (12 atoms, 3×3×3 k-mesh): from 10 s (bands at 2 k-points) to 19 s (bands at 14 k-points) on 4 vCPUs, summing to 45 s.", "r²SCAN+SOC single point with band energies (12 atoms, 3×3×3 k-mesh, with a search for the band edges over many further k-points): 13 s on 16 vCPUs (AMD EPYC).", "Together these used 12 vCPU-minutes.", "Of these, the runs added for a study of the band edges with spin–orbit coupling (methods run: r²SCAN, r²SCAN+SOC) used 7.6 vCPU-minutes.", "A calculation may also rest on runs that weren't added for it."]}}